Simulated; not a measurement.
{"formula": "BaSiN2", "space_group": "Cmce", "property": "point defect", "of": {"defect": "C on N's site", "site": ["N", "8e", 0.25, 0.4045, 0.25]}, "method": {"name": "HSE06 supercell at one k-point, with the atoms held where r²SCAN left them after a search in PBEsol, and corrected for its size", "program": "VASP 6.6.1, with our DFT code for the band gap and the permittivities, and pydefect 0.10.1 for the correction", "known_error": "Only two deep acceptors' levels were checked, which were 0.06 and 0.13 eV deeper than measured."}, "notes": ["Each charge's spin was chosen at a k-point that splits degenerate levels, and in PBEsol unless another came close there, so a higher one may be the true one. Only the nearest neighbours are listed, so longer bonds may be left out.", "The remaining notes are on the crystal's structure and ground state.", "The gap in r²SCAN is typically 20 to 30% too narrow, by our tests."], "caution": "Some of these results are doubtful; see the notes after them.", "structure": {"cell": {"a": 5.612, "b": 11.447, "c": 7.594}, "sites": [["Ba", "8f", 0, 0.1639, 0.0639], ["Si", "8f", 0, 0.0487, 0.6402], ["N", "8e", 0.25, 0.4045, 0.25], ["N", "8f", 0, 0.1012, 0.4201]], "relaxed_in": "r²SCAN", "starting_structure": "a measured one from the Crystallography Open Database"}, "values": {"host_band_gap_eV": 4.12, "stable_charges": [1, 0, -1], "transition_levels": [{"charges": "+1/0", "above_valence_band_eV": 0.48, "below_conduction_band_eV": 3.65}, {"charges": "0/-1", "above_valence_band_eV": 1.42, "below_conduction_band_eV": 2.7}]}, "ground_state": {"method": "r²SCAN", "program": "our DFT code", "energy_above_hull_meV_per_atom": 0, "magnetic_order": "none"}, "notes_on_the_results": {"notes": ["Charges from +1 to −1 were calculated, in a supercell of 64 atoms whose images lie 9.9 Å apart. There, at one mean-value k-point, away from Γ, VASP relaxed ten defect structures with PBEsol, and then, with r²SCAN, the best at each charge that the defect held. A relaxation stops, often at its first step in the second functional, once it is predicted to gain under 4 meV more in the first or 8 meV in the second, and that gain is counted. One that runs out of steps may have up to 50 meV left. The size correction (after Kumagai and Oba) uses a static permittivity of 14.2 to 15.8 by axis. Of two sites it is on the one that is lowest at a charge of −1, by 0.18 eV in PBEsol. Its other charges were started only there, and on another site its levels may differ.", "VASP then ran HSE06 on three of the defect's structures and on the perfect cell, with the atoms held. Those are the states that were stable in r²SCAN or might become so, and the hybrid hasn't tested any other charge. The valence-band top is the perfect cell's highest level, moved by r²SCAN's step from its k-point to the true top, and the gap of 4.1 eV is HSE06's by our DFT code.", "As the Fermi level rises through the gap, the defect's charge goes from +1 to 0, then −1. (+1/0) lies 0.48 eV above the valence-band top and 3.65 eV below the conduction-band bottom. (0/−1) lies 1.42 eV above the valence-band top and 2.70 eV below the conduction-band bottom.", "Counting from the valence-band top, the study from r²SCAN's energies, in the same gap, has (+1/0) at 0.61 eV; (0/−1) at 1.55 eV.", "At a charge of −1, it has 2 Si at 1.77 Å, where N had 2 Si at 1.72 Å. At a charge of 0, with one unpaired electron and 59% of the atoms' spin on one C, it has 2 Si at 1.82 Å, where N had 2 Si at 1.72 Å. At a charge of +1, with two unpaired electrons and 56% of the atoms' spin on one C, it has 2 Si at 1.83 Å, where N had 2 Si at 1.72 Å.", "HSE06 often makes so wide a gap too narrow, by a few tenths of an eV or, in the widest, by over 2 eV, so levels may lie further from one edge or both than is given, and one just inside the true gap may be missed."]}, "run_times": {"this_property": ["Our DFT code, r²SCAN single point (16 atoms, 45 k-points): 7 s on 4 vCPUs (AMD EPYC).", "Our DFT code, HSE06 single point with band energies (16 atoms, 32 k-points, bands at 4 k-points): 44 s on 16 vCPUs (AMD EPYC).", "Our DFT code, r²SCAN single point with band energies (16 atoms, 90 k-points, bands at 4 k-points): 12 s on 4 vCPUs (AMD EPYC).", "Our DFT code, r²SCAN DFPT Γ-point phonons, permittivity and Born charges with their ground state (16 atoms, 45 k-points, further k-points of its own for the field's response): 33 s on 16 vCPUs (AMD EPYC).", "pydefect, finite-size charge corrections, 12 runs: 2 to 3 s each on 4 vCPUs (AMD EPYC), summing to 33 s.", "Its runs, timed or not, include those on the perfect crystal, and the semilocal search for the defect's structures."]}}